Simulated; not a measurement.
{"formula": "C12H8FeN4S2", "space_group": "C2/c", "property": "spin–orbit splittings at the band edges", "method": {"name": "r²SCAN with spin–orbit coupling", "program": "dft", "known_error": "In our tests on 11 semiconductors with no atom heavier than tellurium, r²SCAN's split-off energies were typically 5% under the measured ones (in Carrier and Wei, arXiv:cond-mat/0403409), while its gaps are usually too narrow, and its spin splittings have had only one test against measurement (Sakano et al., arXiv:1205.3005)."}, "notes": ["The bands, and so the gap, were made self-consistent with spin–orbit coupling, with no atom moved.", "The crystal has an inversion, which with time reversal keeps every level twofold, so no band's spins are split.", "Coordinates of k are in the reciprocal axes of the conventional cell.", "The remaining notes are on the crystal's structure and ground state.", "The gap in r²SCAN+rVV10 is typically 20 to 30% too narrow, by our tests."], "caution": "The crystal's structure or ground state is in some doubt; see the notes after the results.", "structure": {"cell": {"a": 10.987, "b": 11.119, "c": 10.867, "beta": 113.21}, "sites": [["Fe", "4e", 0, 0.0027, 0.25], ["C", "4e", 0, 0.4362, 0.25], ["C", "4e", 0, 0.5681, 0.25], ["C", "8f", 0.0172, 0.2417, 0.6526], ["C", "8f", 0.0212, 0.3659, 0.651], ["C", "8f", 0.0906, 0.2461, 0.2227], ["C", "8f", 0.0911, 0.3701, 0.2175], ["C", "8f", 0.1473, 0.0003, 0.0648], ["N", "4e", 0, 0.1823, 0.25], ["N", "4e", 0, 0.8221, 0.25], ["N", "8f", 0.1031, 0.0024, 0.1467], ["H", "8f", 0.0284, 0.1907, 0.5731], ["H", "8f", 0.0372, 0.4101, 0.5698], ["H", "8f", 0.1653, 0.1951, 0.2042], ["H", "8f", 0.1663, 0.4141, 0.1928], ["S", "8f", 0.1987, 0.0044, 0.4425]], "relaxed_in": "r²SCAN+rVV10", "starting_structure": "a measured one from the Crystallography Open Database"}, "values": {"r²SCAN_gap_without_the_coupling_eV": 1.28, "r²SCAN_gap_with_the_coupling_eV": 1.28, "valence_top_at": "near k = (0, 0.08, 0)", "conduction_bottom_at": "near k = (0.73, 0, −0.15)", "valence_spin_splitting_meV": 0, "valence_spin_splitting_coefficient_α_eV_Å": 0, "conduction_spin_splitting_meV": 0, "conduction_spin_splitting_coefficient_α_eV_Å": 0}, "ground_state": {"method": "r²SCAN+rVV10", "program": "dft", "energy_above_hull_meV_per_atom": 249, "magnetic_order": "none"}, "notes_on_the_results": {"notes": ["Without the coupling, neither edge is a threefold level that lies clear of the other bands, so no split-off energy is given.", "The remaining notes are on the crystal's structure and ground state.", "Its volume ends 11% smaller than in the measured structure from which it began. The calculation leaves out thermal and zero-point expansion.", "An atom of Fe has a shortest bond of 1.88 Å, against 2.11 in the starting structure. So it may have ended in a lower spin state than the real crystal's, and then the structure, moments and gap aren't the real one's."]}, "run_times": {"this_property": ["r²SCAN single point, 2 runs (54 atoms): 10 s (18 k-points) and 15 s (64 k-points) on 16 vCPUs (AMD EPYC).", "r²SCAN single point with band energies, 4 runs (54 atoms, 18 k-points): from 9 s (bands at 10 k-points) to 27 s (bands at 51 k-points) on 16 vCPUs (AMD EPYC), summing to 79 s.", "r²SCAN+SOC single point with band energies (54 atoms, 18 k-points, with a search for the band edges over many further k-points): 39 s on 16 vCPUs (AMD EPYC).", "Together these used 38 vCPU-minutes."]}}